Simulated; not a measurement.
{"formula": "K2Zn(SO4)2·6H2O", "space_group": "P2_1/c", "property": "electric field gradients and quadrupole couplings", "method": {"name": "r²SCAN", "program": "dft", "known_error": "In our tests on 74 crystals, 83 quadrupole couplings of various elements lay typically 10% from the measured ones, and within 25% four times in five, though small ones can be far off."}, "notes": ["The gradients are for atoms at rest. Vzz is the tensor's principal value of largest size. A coupling is the size of eQVzz/h, for the isotope's tabulated quadrupole moment Q (Stone, IAEA, INDC(NDS)-0833, 2021). A site's number counts its element's sites in the structure's order.", "Our tests had no ²H. Where water or a CH₃, NH₃ or NH₄ group turns, a measured coupling is an average, and can be far smaller.", "The remaining notes are on the crystal's structure and ground state.", "The gap in r²SCAN is typically 20 to 30% too narrow, by our tests."], "caution": "Some of these results are doubtful; see the notes after them.", "values": {"sites": {"K": {"Vzz_1e21_V_per_m2": 0.67, "asymmetry": 0.7, "isotope": "39K", "quadrupole_coupling_size_MHz": 0.984, "highest_NQR_line_MHz": 0.531}, "Zn": {"Vzz_1e21_V_per_m2": -4.05, "asymmetry": 0.26, "Vzz_axis": "towards a neighbouring O", "isotope": "67Zn", "quadrupole_coupling_size_MHz": 11.9, "highest_NQR_line_MHz": 3.53}, "H1": {"Vzz_1e21_V_per_m2": 3.33, "asymmetry": 0.1, "isotope": "2H", "quadrupole_coupling_size_MHz": 0.23, "highest_NQR_line_MHz": 0.178}, "H2": {"Vzz_1e21_V_per_m2": 3.07, "asymmetry": 0.11, "isotope": "2H", "quadrupole_coupling_size_MHz": 0.212, "highest_NQR_line_MHz": 0.165}, "H3": {"Vzz_1e21_V_per_m2": 3.47, "asymmetry": 0.11, "isotope": "2H", "quadrupole_coupling_size_MHz": 0.24, "highest_NQR_line_MHz": 0.186}, "H4": {"Vzz_1e21_V_per_m2": 3.36, "asymmetry": 0.11, "isotope": "2H", "quadrupole_coupling_size_MHz": 0.232, "highest_NQR_line_MHz": 0.181}, "H5": {"Vzz_1e21_V_per_m2": 3.16, "asymmetry": 0.13, "isotope": "2H", "quadrupole_coupling_size_MHz": 0.218, "highest_NQR_line_MHz": 0.171}, "H6": {"Vzz_1e21_V_per_m2": 3.3, "asymmetry": 0.13, "isotope": "2H", "quadrupole_coupling_size_MHz": 0.228, "highest_NQR_line_MHz": 0.179}, "S": {"Vzz_1e21_V_per_m2": -0.73, "asymmetry": 0.48, "isotope": "33S", "quadrupole_coupling_size_MHz": 1.22, "highest_NQR_line_MHz": 0.634}, "O1": {"Vzz_1e21_V_per_m2": -11.8, "asymmetry": 0.83, "isotope": "17O", "quadrupole_coupling_size_MHz": 7.32, "highest_NQR_line_MHz": 1.99}, "O2": {"Vzz_1e21_V_per_m2": 13.7, "asymmetry": 0.08, "isotope": "17O", "quadrupole_coupling_size_MHz": 8.46, "highest_NQR_line_MHz": 2.53}, "O3": {"Vzz_1e21_V_per_m2": -12.5, "asymmetry": 0.83, "isotope": "17O", "quadrupole_coupling_size_MHz": 7.74, "highest_NQR_line_MHz": 2.1}, "O4": {"Vzz_1e21_V_per_m2": 13.4, "asymmetry": 0.07, "isotope": "17O", "quadrupole_coupling_size_MHz": 8.28, "highest_NQR_line_MHz": 2.48}, "O5": {"Vzz_1e21_V_per_m2": -12.9, "asymmetry": 0.66, "isotope": "17O", "quadrupole_coupling_size_MHz": 7.95, "highest_NQR_line_MHz": 2.23}, "O6": {"Vzz_1e21_V_per_m2": 13.5, "asymmetry": 0.09, "isotope": "17O", "quadrupole_coupling_size_MHz": 8.37, "highest_NQR_line_MHz": 2.51}, "O7": {"Vzz_1e21_V_per_m2": 13.4, "asymmetry": 0.08, "isotope": "17O", "quadrupole_coupling_size_MHz": 8.28, "highest_NQR_line_MHz": 2.48}}}, "structure": {"cell": {"a": 6.156, "b": 12.111, "c": 8.956, "beta": 104.42}, "sites": [["K", "4e", 0.3444, 0.1574, 0.6345], ["Zn", "2a", 0, 0, 0], ["H", "4e", -0.0027, 0.1915, 0.8563], ["H", "4e", 0.0737, 0.6011, 0.7718], ["H", "4e", 0.0922, 0.1241, 0.2542], ["H", "4e", 0.3211, 0.0876, 0.2201], ["H", "4e", 0.3293, 0.6452, 0.5274], ["H", "4e", 0.3384, 0.559, 0.3982], ["S", "4e", 0.2768, 0.6331, 0.0875], ["O", "4e", 0.0343, 0.1168, 0.8276], ["O", "4e", 0.0533, 0.6703, 0.1037], ["O", "4e", 0.1687, 0.1135, 0.1717], ["O", "4e", 0.2532, 0.5721, 0.9416], ["O", "4e", 0.2995, 0.5674, 0.4974], ["O", "4e", 0.3832, 0.5592, 0.2178], ["O", "4e", 0.4251, 0.7304, 0.0909]], "relaxed_in": "r²SCAN", "starting_structure": "a measured one from the Crystallography Open Database"}, "ground_state": {"method": "r²SCAN", "program": "dft", "energy_above_hull_meV_per_atom": 0, "magnetic_order": "none"}, "notes_on_the_results": {"notes": ["Where the asymmetry is near 1, Vzz's sign and axis say little.", "The remaining notes are on the crystal's structure and ground state.", "Learned potentials relaxed some other structures of this formula and put them higher, and DFT didn't calculate them, so one may still be lower."]}, "run_times": {"this_property": ["r²SCAN single point with electric field gradients (62 atoms, 72 k-points): 19 s on 16 vCPUs (AMD EPYC)."]}}